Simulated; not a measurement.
{"formula": "LiCeCl5", "space_group": "C2/c", "property": "electric field gradients and quadrupole couplings", "method": {"name": "r²SCAN+rVV10", "program": "dft", "known_error": "In our tests on 74 crystals, 83 quadrupole couplings of various elements lay typically 10% from the measured ones, and within 25% four times in five, though small ones can be far off."}, "notes": ["The gradients are for atoms at rest. Vzz is the tensor's principal value of largest size. A coupling is the size of eQVzz/h, for the isotope's tabulated quadrupole moment Q (Stone, IAEA, INDC(NDS)-0833, 2021). A site's number counts its element's sites in the structure's order.", "Spin–orbit coupling is left out, which can move the gradients at and beside Ce. In our tests it moved some heavy elements' by next to nothing, and Bi's in Bi₂Se₃ by over half.", "The remaining notes are on the crystal's structure and ground state.", "The gap of a halide in r²SCAN+rVV10 is typically 25 to 35% too narrow, by our tests."], "values": {"sites": {"Li": {"Vzz_1e21_V_per_m2": -0.039, "asymmetry": 0.43, "isotope": "7Li", "quadrupole_coupling_size_MHz": 0.037, "highest_NQR_line_MHz": 0.019}, "Ce": {"Vzz_1e21_V_per_m2": 12.0, "asymmetry": 0.32}, "Cl1": {"Vzz_1e21_V_per_m2": 7.01, "asymmetry": 0.19, "Vzz_axis": "at 14° to its shortest bond (to Ce)", "isotope": "35Cl", "quadrupole_coupling_size_MHz": 13.9, "highest_NQR_line_MHz": 6.97}, "Cl2": {"Vzz_1e21_V_per_m2": 4.65, "asymmetry": 0.15, "Vzz_axis": "towards a neighbouring Ce", "isotope": "35Cl", "quadrupole_coupling_size_MHz": 9.19, "highest_NQR_line_MHz": 4.61}, "Cl3": {"Vzz_1e21_V_per_m2": 4.37, "asymmetry": 0.7, "Vzz_axis": "at 42° to its shortest bond (to Li)", "isotope": "35Cl", "quadrupole_coupling_size_MHz": 8.62, "highest_NQR_line_MHz": 4.65}}}, "structure": {"cell": {"a": 10.239, "b": 8.859, "c": 10.141, "beta": 117.9}, "sites": [["Li", "4e", 0, 0.1506, 0.25], ["Ce", "4c", 0.25, 0.25, 0], ["Cl", "4e", 0, 0.6747, 0.25], ["Cl", "8f", 0.1203, 0.3163, 0.1585], ["Cl", "8f", 0.1665, 0.0295, 0.4737]], "relaxed_in": "r²SCAN+rVV10", "starting_structure": "a calculated one from the Alexandria database"}, "ground_state": {"method": "r²SCAN+rVV10", "program": "dft", "energy_above_hull_meV_per_atom": 73, "magnetic_order": "none"}, "notes_on_the_results": {"notes": ["By Löwdin's projections, Cl1's p orbital along the axis of Vzz holds 1.68 electrons, and the two across it 1.84 each on average; Cl2's p orbital along the axis of Vzz holds 1.73 electrons, and the two across it 1.85 each on average; Cl3's p orbital along the axis of Vzz holds 1.73 electrons, and the two across it 1.85 each on average. These counts move charge from anions to cations, so they compare only between sites with like neighbours, and to about 0.03 electron. In our tests an imbalance of under 0.2 electron followed the gradient poorly."]}, "run_times": {"this_property": ["r²SCAN+rVV10 single point with electric field gradients (14 atoms, 120 k-points): 27 s on 16 vCPUs (AMD EPYC).", "r²SCAN+rVV10 single point (14 atoms, 120 k-points): 30 s on 16 vCPUs (AMD EPYC).", "Together these used 15 vCPU-minutes."]}}